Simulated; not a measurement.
{"fragment": "Co(tmeda)Cl", "formula": "CoC6H16N2Cl", "covered_by": "Si*, 24 in the cell, or 15.4 a nm²", "abbreviations": {"tmeda": "tetramethylethylenediamine, C6H16N2"}, "face": "CoSi(100)", "about": "Part of a network of reactions for the thermal atomic layer deposition of CoSi on itself. The slab was cut from the crystal at rev-vdW-DF2's lattice (a = 4.419 Å), and is 7.5 Å thick, with its lowest 50% of atoms held and Co and Si outermost. In rev-vdW-DF2 it had the lowest surface energy, by only 1 to 3%, of 29 endings of 6 low-index faces that aren't polar, each in its smallest cell, at chemical potentials midway between those of the film's equilibria with its two neighbouring solids. In rev-vdW-DF2's tests of this slab with Cl, CO and an adatom, a finer k-mesh than the energies' moved an energy of adsorption by up to 0.008 eV (0.5%), a wider cell (where the site was the same) by 0.005 eV (0.3%), and more held layers by 0.01 eV (0.7%), where the percentages are of those energies' mean size. The clean slab has no moment in rev-vdW-DF2, but r²SCAN+rVV10 has a magnetic state that is 20 meV an atom lower, which isn't used.", "method": "Plane-wave PAW DFT in our DFT code. rev-vdW-DF2 made the structures and vibrations, from starts that learned potentials proposed, and r²SCAN+rVV10, optB88-vdW and RPBE are single points on those structures. optB88-vdW is close kin to rev-vdW-DF2, so their agreement shows little. RPBE has no dispersion, so it binds large fragments too weakly, to the slab and to each other. A star marks what is adsorbed. Energies are electronic, with no zero-point energy unless they say so. PET-MAD ran with D3 dispersion. The slab is Co64Si64, with its lowest 64 atoms held, in a cell of 1.56 nm² by 27.5 Å, with a dipole correction. Its k-mesh is 2×2 shifted for structures and 2×2 shifted for energies, which are extrapolated from a Gaussian smearing of 0.2 eV. Each energy had a search for lower electronic states. rev-vdW-DF2's also tested for a magnet, and the other methods have spin only where it found one. In a bond or a structure the slab's atoms are marked (s) and the layer's (l), and z is from the slab's highest atom under the layer alone. Atoms count as bonded within 1.22 times the sum of their covalent radii plus 0.1 Å, and hollows of different stacking aren't told apart. Wavenumbers are with the slab held still, so by the reduced mass the stretch of a bond to one of its atoms is too low, by up to about half where that atom is much the lighter. The layer is held still too, so the stretch of a heavy atom's bond to one of its light atoms can be several times too low. The layer serves as the surface. Its atoms stay near their places in the lowest arrangement found in which all touch the slab, and none of the slab's moves by over about 1.8 Å. Each energy is taken against that layer alone. Whatever the equation names is added to the whole layer. Whether such a layer would form, or last at a process's temperature, isn't tested here.", "the_layer_alone_in_rev-vdW-DF2": {"copies_by_their_bonds": {"Si to 1 Co and 1 Si": 12, "Si to 1 Co and 2 Si": 6, "Si to 1 Co": 4, "Si to 2 Co and 2 Si": 2}, "contacts_of_bonding_length_between_copies": {"Si–Si": 36}}, "known_errors": ["Against 9 binding energies of H, O and small molecules on Ru, Rh and Ir, derived from measurements, the mean absolute error was 0.33 eV (29% of the mean size) in rev-vdW-DF2, 0.49 (43%) in r²SCAN+rVV10, 0.33 (29%) in optB88-vdW and 0.29 (25%) in RPBE. In rev-vdW-DF2, all of them were too strong. RPBE's error is mostly that of NH₃ and two alkanes, which it binds too weakly or not at all. In rev-vdW-DF2, 7 differences between them of over 0.2 eV (0.61 on average) were 25% off, and 100% had the right sign. So rev-vdW-DF2 missed our pass mark (0.2 eV and 25%, with differences under 50% off and 85% right in sign). Trends between faces are barely tested. No measured case had a halogen, a precursor or a large ligand, or was on Mo or a compound.", "In all 26 whole reactions that were checked against tabulated enthalpies (of metal halides, carbonyls and RuO₄), all four methods put the way from the gaseous precursor to the film too far uphill, by a mean 1.6 to 1.9 eV a molecule (47% to 57% of the mean size). Their spread doesn't show this error, and how it's shared among the steps is unknown.", "That check is of clean faces. Among spectators only two values were checked, water's binding among O on Ru and CO's barrier to burning among O on Rh (with 0.44 of a layer, against the measured 0.5), and the mean absolute error was 0.18 eV (20% of the mean size) in rev-vdW-DF2, 0.33 (37%) in r²SCAN+rVV10, 0.18 (21%) in optB88-vdW and 0.27 (30%) in RPBE. These are too few for a pass.", "A lower arrangement may exist. A fragment that is no step's reactant has seldom had such a start.", "Of 161 random states and tops on covered faces, a search twice as long from another seed found one lower by over 0.1 eV for 29 (18%), by 1.12 eV at most, and only a higher one for 25. It found one for 1 of the 2 that had none.", "In 14 random cases with no spin in the narrower cells, VASP's r²SCAN+rVV10 gave the saddles' heights over their two ends within 0.008 eV of this program's on average (1.0% of their mean size), and 0.04 eV at worst."], "search": "The learned potential PET-MAD relaxed 112 starts, and then 96 changes to the lowest. Another learned potential relaxed the lowest again, with more starts. DFT relaxed 4 of the proposed structures.", "reaction": "Co(solid) + 6 CH4(g) + 2 NH3(g) + HCl(g) → Co(tmeda)Cl* + 7.5 H2(g)", "its_energy_eV": {"covered": {"rev-vdW-DF2": 3.15, "r²SCAN+rVV10": 4.03, "optB88-vdW": 2.93, "RPBE": 6.4, "range": "3.47 eV, 84% of their mean size (1.10 eV without RPBE)", "signs": "agree"}, "clean": {"rev-vdW-DF2": 2.83, "r²SCAN+rVV10": 3.35, "optB88-vdW": 2.63, "RPBE": 6.4}}, "rise_from_the_clean_face_eV": {"rev-vdW-DF2": 0.33, "r²SCAN+rVV10": 0.68, "optB88-vdW": 0.29, "RPBE": 0.01, "range": "0.67 eV, 205% of their mean size (0.39 eV without RPBE)", "signs": "too near zero to tell"}, "in_rev-vdW-DF2": {"bonded": "Co to 3 Si", "bonded_on_the_clean_face": "Co to 2 Co and 2 Si; N to 1 Co; Cl to 1 Co", "bonds_to_the_slab_Å": {"Co1–Si(l)": [2.21, 2.22, 2.26]}, "own_bonds_Å": {"Co1–N6": 2.19, "C2–N6": 1.48, "N6–C7": 1.48, "N6–C11": 1.48, "C11–C14": 1.51, "Co1–N17": 2.21, "C14–N17": 1.49, "N17–C18": 1.48, "N17–C22": 1.48, "Co1–Cl26": 2.34}, "bader_charge_e": -0.4, "bader_charges_e": {"Co1": 0.04, "C2": 0.3, "N6": -0.93, "C7": 0.28, "C11": 0.3, "C14": 0.3, "N17": -0.92, "C18": 0.29, "C22": 0.29, "Cl26": -0.61}, "work_function_eV": {"the_layer_alone": 4.55, "with_it": 3.75}, "wavenumbers_cm-1": "46 59 66 85 112 123 144 162 175 202 208 227 233 237 265 272 284 306 310 319 372 405 439 445 460 479 580 759 786 922 938 979 991 999 1026 1052 1076 1080 1105 1142 1163 1193 1221 1222 1265 1272 1336 1369 1382 1386 1407 1413 1418 1422 1425 1430 1435 1441 1442 1446 1449 1458 2880 2886 2886 2894 2895 2913 2979 2984 2985 2993 2998 3005 3023 3038 3046 3059", "structure_Å": "Co1 0.00 0.00 3.62; C2 -0.14 -2.75 5.00; H3 -0.54 -3.24 4.10; H4 -0.40 -3.38 5.88; H5 0.95 -2.71 4.90; N6 -0.73 -1.41 5.13; C7 -2.20 -1.55 5.17; H8 -2.50 -2.18 6.03; H9 -2.67 -0.56 5.25; H10 -2.54 -2.05 4.25; C11 -0.28 -0.76 6.39; H12 -0.89 0.14 6.53; H13 -0.47 -1.44 7.25; C14 1.19 -0.42 6.32; H15 1.52 0.04 7.27; H16 1.79 -1.33 6.18; N17 1.47 0.50 5.19; C18 2.88 0.30 4.77; H19 3.03 -0.73 4.43; H20 3.12 0.99 3.95; H21 3.57 0.51 5.62; C22 1.33 1.91 5.63; H23 1.49 2.57 4.77; H24 0.32 2.08 6.01; H25 2.08 2.13 6.41; Cl26 -1.57 1.57 4.35; Si(l) 1.31 -1.05 2.18; Si(l) -1.26 -0.65 1.91; Si(l) 0.55 1.36 1.90"}, "notes": ["Co(tmeda)Cl* is bound differently on the clean face (Co to 2 Co and 2 Si; N to 1 Co; Cl to 1 Co), so the two faces' values are of unlike states."], "doubts": ["Some of these results are doubtful; see the notes after them."], "notes_on_the_results": {"doubts": ["Co(tmeda)Cl* moves distant atoms of the slab or the layer by up to 1.05 Å, so its energy may include a change of the face itself.", "In rev-vdW-DF2 2 of 4 starts of Co(tmeda)Cl* didn't stay as they were. The lowest of those became Co(tmeda)* + Cl*, 0.29 eV below the given state, which may be short-lived.", "The layer itself may not last. In rev-vdW-DF2 a structure of it in which a copy rose out of contact with the slab lay 0.13 eV lower, and was set aside."]}, "run_times": ["a search for a fragment's layers with the learned potential PET-MAD (160 atoms): 7,965 s on 16 vCPUs (AMD EPYC).", "anneals by molecular dynamics, and relaxations with a learned potential, and not DFT (152 atoms): 107 s on one shared H100.", "relaxations with a learned potential, and not DFT, 2 runs (152 to 178 atoms): 2 to 49 s each on one shared H100.", "rev-vdW-DF2 relaxation of a slab in our DFT code, 9 runs (152 to 178 atoms): 182 to 2,247 s each on 16 vCPUs (AMD EPYC, Intel Xeon).", "rev-vdW-DF2 single point on a slab in our DFT code, with a search for lower electronic states, 4 runs (152 to 178 atoms): 63 to 1,423 s each on 16 vCPUs (AMD EPYC, Intel Xeon).", "a search for a fragment's poses with the learned potential PET-MAD (178 atoms): 1,923 s on 16 vCPUs (AMD EPYC).", "r²SCAN+rVV10 single point on a slab in our DFT code, with a search for lower electronic states, 2 runs (152 to 178 atoms): 378 to 882 s each on 16 vCPUs (AMD EPYC, Intel Xeon).", "optB88-vdW single point on a slab in our DFT code, with a search for lower electronic states, 2 runs (152 to 178 atoms): 55 to 145 s each on 16 vCPUs (AMD EPYC, Intel Xeon).", "RPBE single point on a slab in our DFT code, with a search for lower electronic states, 2 runs (152 to 178 atoms): 45 to 92 s each on 16 vCPUs (AMD EPYC).", "rev-vdW-DF2 force constants of an adsorbate by finite differences in our DFT code, 5 runs (178 atoms): 1,158 to 4,565 s each on 16 vCPUs (AMD EPYC, Intel Xeon)."]}